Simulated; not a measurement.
{"formula": "Cs2HgZn2Se4", "space_group": "C2/m", "property": "spin–orbit splittings at the band edges", "method": {"name": "r²SCAN with spin–orbit coupling", "program": "dft", "known_error": "In our tests on 11 semiconductors with no atom heavier than tellurium, r²SCAN's split-off energies were typically 5% under the measured ones (in Carrier and Wei, arXiv:cond-mat/0403409), while its gaps are usually too narrow, and its spin splittings have had only one test against measurement (Sakano et al., arXiv:1205.3005)."}, "notes": ["The bands, and so the gap, were made self-consistent with spin–orbit coupling, with no atom moved.", "The crystal has an inversion, which with time reversal keeps every level twofold, so no band's spins are split.", "Coordinates of k are in the reciprocal axes of the conventional cell.", "The remaining notes are on the crystal's structure and ground state.", "The gap in r²SCAN+rVV10 is typically 20 to 30% too narrow, by our tests."], "values": {"r²SCAN_gap_without_the_coupling_eV": 1.32, "r²SCAN_gap_with_the_coupling_eV": 1.31, "valence_top_at": "zone-boundary point k = (1, 0, −0.5)", "conduction_bottom_at": "Γ", "valence_spin_splitting_meV": 0, "valence_spin_splitting_coefficient_α_eV_Å": 0, "conduction_spin_splitting_meV": 0, "conduction_spin_splitting_coefficient_α_eV_Å": 0}, "structure": {"cell": {"a": 16.893, "b": 4.069, "c": 8.004, "beta": 108.31}, "sites": [["Cs", "4i", 0.1252, 0, 0.5277], ["Hg", "2a", 0, 0, 0], ["Zn", "4i", 0.3253, 0, 0.0149], ["Se", "4i", 0.2149, 0, 0.172], ["Se", "4i", 0.4692, 0, 0.2075]], "relaxed_in": "r²SCAN+rVV10", "starting_structure": "a calculated one from the Alexandria database"}, "ground_state": {"method": "r²SCAN+rVV10", "program": "dft", "energy_above_hull_meV_per_atom": 51, "magnetic_order": "none"}, "notes_on_the_results": {"notes": ["Without the coupling, neither edge is a threefold level that lies clear of the other bands, so no split-off energy is given."]}, "run_times": {"this_property": ["r²SCAN single point, 2 runs (9 atoms): 15 s (36 k-points) and 47 s (160 k-points) on 4 vCPUs (Intel Xeon).", "r²SCAN single point with band energies, 2 runs (9 atoms, 36 k-points): 17 s (bands at 21 k-points) and 46 s (bands at 85 k-points) on 4 vCPUs (Intel Xeon).", "r²SCAN+SOC single point with band energies (9 atoms, 36 k-points, with a search for the band edges over many further k-points): 16 s on 16 vCPUs (Intel Xeon).", "Together these used 13 vCPU-minutes."]}}